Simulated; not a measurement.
{"formula": "CrRh2Pt3", "space_group": "Fddd", "property": "Bader charges", "method": {"name": "r²SCAN, with Bader's analysis of the density", "program": "our DFT code", "known_error": "In our tests on over 100 crystals, our DFT code's and VASP's mean charges of an element differed by 0.01 e in the median, and by about 0.3 e at most, in perchlorates, where our DFT code's match a calculation with all the electrons."}, "notes": ["Sites are numbered by element in the order of the structure's list, and are given only where an element's atoms differ by 0.05 e or more.", "A Bader charge is not an oxidation state: in a salt it's usually smaller, and in an alloy it also counts how the atoms share the space.", "Our own script averages the atoms' charges, and gives any maximum of the density on a bond between two like atoms of a non-metal or metalloid to those atoms.", "Electrons between the atoms, as in an electride, count as an atom's unless the density has a maximum there.", "The values leave out spin–orbit coupling.", "The remaining notes are on the crystal's structure and ground state.", "r²SCAN puts the magnetic metals Cr, Fe and Co too low in energy beside many of their compounds, so one that has been made can seem unstable, most of all where that element is among its competing phases.", "r²SCAN can give a metal moments that are too large, or that the real one lacks, and can choose the wrong order."], "caution": "The crystal's structure or ground state is in some doubt; see the notes after the results.", "values": {"mean_charges_e": {"Cr": 1.14, "Rh": 0.04, "Pt": -0.41}, "charges_of_unlike_sites_e": {"Pt1": -0.34, "Pt2": -0.44}, "mean_basin_volumes_Å3": {"Cr": 9.6, "Rh": 14.0, "Pt": 16.4}}, "structure": {"origin_choice": 2, "cell": {"a": 5.444, "b": 7.751, "c": 16.446}, "sites": [["Cr", "8a", 0.125, 0.125, 0.125], ["Rh", "16g", 0.125, 0.125, 0.4598], ["Pt", "8b", 0.125, 0.125, 0.625], ["Pt", "16g", 0.125, 0.125, 0.2936]], "relaxed_in": "r²SCAN", "starting_structure": "a calculated one from the Alexandria database"}, "ground_state": {"method": "r²SCAN", "program": "our DFT code", "energy_above_hull_meV_per_atom": 34, "magnetic_order": "antiferromagnetic"}, "notes_on_the_results": {"notes": ["The remaining notes are on the crystal's structure and ground state.", "In its magnetic order, a distortion shifts atoms by up to 0.02 Å, which is averaged out in the structure that is given."]}, "run_times": {"this_property": ["Our DFT code, r²SCAN single point with Bader charges (24 atoms, 270 k-points, spin-polarised): 1.9 min on 16 vCPUs (AMD EPYC)."]}}